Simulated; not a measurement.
{"formula": "Cs2CaRuH6", "space_group": "P-3m1", "property": "band gap", "method": {"name": "HSE06, without phonons or spin–orbit coupling, but for the values that name the coupling", "program": "dft", "known_error": "In our tests on 13 compounds of Ru, Rh or Os without moments, to which it gave under 2.3 eV, HSE06's gap was always wider than the measured one, by 0.35 eV on average."}, "values": {"band_gap_eV": 2.46, "gap_type": "indirect", "valence_top_at": "A", "conduction_bottom_at": "Γ", "least_direct_gap_eV": 2.54, "least_direct_gap_at": "Γ", "band_gap_with_spin_orbit_eV": 2.38}, "structure": {"cell": {"a": 6.556, "c": 5.551}, "sites": [["Cs", "2d", "1/3", "2/3", 0.3371], ["Ca", "1a", 0, 0, 0], ["Ru", "1b", 0, 0, 0.5], ["H", "6i", 0.1268, 0.8732, 0.6782]], "relaxed_in": "r²SCAN", "starting_structure": "a calculated one from the Alexandria database"}, "ground_state": {"method": "r²SCAN", "program": "dft", "energy_above_hull_meV_per_atom": 68, "band_gap_eV": 1.57, "magnetic_order": "none"}, "notes_on_the_results": {"notes": ["The gap with spin–orbit coupling is HSE06's, less the 0.08 eV that the coupling takes from the gap in r²SCAN on this structure."]}, "run_times": {"this_property": ["HSE06 single point (10 atoms, 48 k-points): 9 s on 16 vCPUs (Intel Xeon).", "r²SCAN+SOC single point with band energies (10 atoms, 48 k-points, with a search for the band edges over many further k-points): 9 s on 16 vCPUs (Intel Xeon).", "Together these used 4.8 vCPU-minutes.", "Of these, the runs added for a study of the band edges with spin–orbit coupling (methods run: r²SCAN+SOC) used 2.4 vCPU-minutes.", "A calculation may also rest on runs that weren't added for it."]}}